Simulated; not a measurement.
{"formula": "Ir2SnSi", "space_group": "Pmmn", "property": "Mössbauer parameters", "of": {"nucleus": "119Sn"}, "method": {"name": "r²SCAN", "program": "dft", "known_error": "In our tests its isomer shifts missed 27 measured ones by 0.12 mm/s on average, and its splittings were typically a quarter off, and too large for tin(II)."}, "notes": ["The parameters are for atoms at rest. Velocities are for the γ ray of 23.87 keV. The splitting has the sign of eQVzz, for the excited level's tabulated quadrupole moment Q of −132 mb (Stone, IAEA, INDC(NDS)-0833, 2021).", "The isomer shift is against CaSnO₃ or SnO₂, from the density at the nucleus by a straight line that is fitted to the measured shifts of 27 sites. How well it ranks similar crystals hasn't been tested.", "Spin–orbit coupling is left out, which can move the gradients at and beside Ir and Sn. In our tests it moved some heavy elements' by next to nothing, and Bi's in Bi₂Se₃ by over half.", "Where the asymmetry is near 1, the signs and Vzz's axis say little."], "values": {"sites": {"Sn": {"isomer_shift_mm_per_s": 1.61, "quadrupole_splitting_mm_per_s": -0.79, "Vzz_1e21_V_per_m2": 8.33, "asymmetry": 0.96, "Vzz_axis": "along b"}}}, "structure": {"origin_choice": 2, "cell": {"a": 3.751, "b": 5.635, "c": 6.349}, "sites": [["Ir", "4e", 0.25, 0.0016, 0.1951], ["Sn", "2a", 0.25, 0.25, 0.5747], ["Si", "2b", 0.25, 0.75, 0.8905]], "relaxed_in": "r²SCAN", "starting_structure": "a calculated one from the Open Quantum Materials Database"}, "ground_state": {"method": "r²SCAN", "program": "dft", "energy_above_hull_meV_per_atom": 2, "magnetic_order": "none"}, "notes_on_the_results": {"notes": ["By Löwdin's projections, Sn's valence shell holds 1.42 s and 2.56 p electrons, of which the p orbital along the axis of Vzz holds 0.80 electrons, and the two across it 0.88 each on average. These counts move charge from anions to cations, so they compare only between sites with like neighbours, and to about 0.03 electron. In our tests an imbalance of under 0.2 electron followed the gradient poorly. In a few test crystals an s electron was worth about +3.6 mm/s of shift, and a p electron −0.4."]}, "run_times": {"this_property": ["r²SCAN single point with electric field gradients, 2 runs (8 atoms): 14 s (1,344 k-points) and 19 s (2,880 k-points) on 16 vCPUs (AMD EPYC).", "r²SCAN single point (8 atoms, 672 k-points): 35 s on 4 vCPUs (AMD EPYC).", "Together these used 11 vCPU-minutes."]}}